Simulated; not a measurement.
{"formula": "Cs2PaSeI5", "space_group": "I4mm", "property": "refractive index and optical absorption", "method": {"name": "r²SCAN with spin–orbit coupling, by independent particles, with the shift that would give HSE06's gap without the coupling, and without excitons, local fields or phonons", "program": "dft", "known_error": "In our tests it missed 15 measured gaps of compounds of Tl, Pb or Bi by 0.4 eV on average, mostly too low, and eight refractive indices were 4% too high."}, "notes": ["Each transition is smeared by 0.1 eV, which limits how well an onset is placed.", "r²SCAN misplaces the f levels of Pa, so the transitions from or to them are unreliable.", "The remaining notes are on the crystal's structure and ground state.", "Few compounds of Pa have been made, so a missing competing phase is likelier than usual.", "Where empty 5f levels set the gap, that in r²SCAN+rVV10 can be far narrower than a hybrid functional's, and we haven't tested it against measurement.", "With spin–orbit coupling a gap in r²SCAN+rVV10 is usually too narrow, so it needn't be nearer the real one than the gap without."], "structure": {"cell": {"a": 8.256, "c": 11.571}, "sites": [["Cs", "4b", 0, 0.5, 0], ["Pa", "2a", 0, 0, 0.234], ["Se", "2a", 0, 0, 0.0142], ["I", "2a", 0, 0, 0.4961], ["I", "8c", 0.2438, 0.2438, 0.7513]], "relaxed_in": "r²SCAN+rVV10", "starting_structure": "a calculated one from the Alexandria database"}, "values": {"refractive_index_at_long_wavelengths": 2.04, "electronic_permittivity": 4.18, "refractive_index_at_589_nm": 2.17, "refractive_index_at_589_nm_by_polarisation": {"across c": 2.15, "along c": 2.22}, "birefringence_at_long_wavelengths": 0.058, "birefringence_at_589_nm": 0.072, "abbe_number": null, "onset_of_direct_absorption_at_1_per_μm_eV": 2.52, "onset_above_band_gap_eV": 0.17, "onset_of_direct_absorption_at_10_per_μm_eV": 3.29, "direct_absorption_at_589_nm_per_μm": 0, "efficiency_of_an_ideal_solar_cell_0.5_μm_thick_by_direct_absorption_percent": 11.3}, "ground_state": {"method": "r²SCAN+rVV10", "program": "dft", "energy_above_hull_meV_per_atom": 18, "magnetic_order": "none"}, "notes_on_the_results": {"notes": ["Every transition is moved up by 1.05 eV, which without the coupling would make the least direct gap 2.67 eV, as in HSE06. The coupling narrows r²SCAN's least direct gap by 0.24 eV, to 1.38 eV, which the shift makes 2.44 eV. It narrows r²SCAN's band gap by 0.27 eV, and the same change turns the 2.61 eV in HSE06 into 2.34 eV.", "Some polarisation reaches 1 per μm at 2.45 eV, and at 2.57 eV all of them do, a spread of 0.11 eV. By axis, it is first reached at 2.57 eV across c and 2.45 eV along c.", "Up to 9 eV, the mean ε₂, smoothed by 0.1 eV, has peaks of 2.4 at 3.8 eV and 3.4 at 5.3 eV.", "The mean index rises by 0.1601 from 656 to 486 nm, for an Abbe number of 7.3, which doesn't count, since the crystal absorbs at or near those wavelengths.", "Sunlight (AM1.5G) offers 8.3 mA/cm² above the band gap of 2.34 eV, of which a film 500 nm thick on a mirror, with no reflection at its front, absorbs 6.0 by direct transitions. With only the radiative loss of a perfect absorber with that gap, a film's efficiency would be 11.3%.", "Without the coupling, by the same functional and shift, absorption would reach 1 per μm at 2.80 eV, which is 0.19 eV above its band gap of 2.61 eV; the index at 589 nm would be 2.16; a film's efficiency would be 7.0%."]}, "run_times": {"this_property": ["r²SCAN single point, 2 runs (9 atoms): 16 s (3×3×3 k-mesh) and 33 s (5×5×5 k-mesh) on 4 vCPUs (Intel Xeon).", "r²SCAN single point with band energies, 2 runs (9 atoms, 3×3×3 k-mesh): 8 s (bands at 3 k-points) and 18 s (bands at 37 k-points) on 4 vCPUs (Intel Xeon).", "HSE06 single point with band energies (9 atoms, 3×3×3 k-mesh, bands at 4 k-points): 2.3 min on 16 vCPUs (Intel Xeon).", "r²SCAN+SOC single point with band energies (9 atoms, 3×3×3 k-mesh, with a search for the band edges over many further k-points): 17 s on 16 vCPUs (AMD EPYC).", "r²SCAN+SOC single point with independent-particle optics (9 atoms, 75 k-points, 4,800-point k-mesh for the optics, 156 empty bands): 85 min on 32 vCPUs (Intel Xeon).", "r²SCAN single point with independent-particle optics (9 atoms, 75 k-points, 4,800-point k-mesh for the optics, 144 bands): 5.1 min on 16 vCPUs (Intel Xeon).", "r²SCAN single point with independent-particle optics (9 atoms, 75 k-points, 144 bands, k·p interpolation between the k-points): 55 s on 4 vCPUs (Intel Xeon).", "Together these used 47 vCPU-hours."]}}